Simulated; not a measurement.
{"formula": "Zn2CoAsO6", "space_group": "C2/c", "property": "spin–orbit splittings at the band edges", "method": {"name": "r²SCAN with spin–orbit coupling", "program": "dft", "known_error": "In our tests on 11 semiconductors with no atom heavier than tellurium, r²SCAN's split-off energies were typically 5% under the measured ones (in Carrier and Wei, arXiv:cond-mat/0403409), while its gaps are usually too narrow, and its spin splittings have had only one test against measurement (Sakano et al., arXiv:1205.3005)."}, "notes": ["The bands, and so the gap, were made self-consistent with spin–orbit coupling, with no atom moved.", "The crystal has an inversion, which with time reversal keeps every level twofold, so no band's spins are split.", "Coordinates of k are in the reciprocal axes of the conventional cell.", "The remaining notes are on the crystal's structure and ground state.", "In a compound of low-spin Fe, Co or Ni without moments, the gap in r²SCAN+U can be too wide as well as too narrow."], "values": {"r²SCAN_gap_without_the_coupling_eV": 2.26, "r²SCAN_gap_with_the_coupling_eV": 2.26, "valence_top_at": "near k = (0.29, 0.29, −0.15)", "conduction_bottom_at": "near k = (0.33, 0, −0.5)", "valence_spin_splitting_meV": 0, "valence_spin_splitting_coefficient_α_eV_Å": 0, "conduction_spin_splitting_meV": 0, "conduction_spin_splitting_coefficient_α_eV_Å": 0}, "structure": {"cell": {"a": 9.526, "b": 8.59, "c": 4.976, "beta": 97.61}, "sites": [["Zn", "8f", 0.1888, 0.0987, 0.2959], ["Co", "4e", 0, 0.4172, 0.25], ["As", "4e", 0, 0.7621, 0.25], ["O", "8f", 0.102, 0.2665, 0.0816], ["O", "8f", 0.1023, 0.4142, 0.6105], ["O", "8f", 0.1247, 0.1049, 0.6501]], "relaxed_in": "r²SCAN+U (U = 2.3 eV on Co)", "starting_structure": "a calculated one from the Alexandria database"}, "ground_state": {"method": "r²SCAN+U", "program": "dft", "energy_above_hull_meV_per_atom": 25, "magnetic_order": "none"}, "notes_on_the_results": {"notes": ["Without the coupling, neither edge is a threefold level that lies clear of the other bands, so no split-off energy is given."]}, "run_times": {"this_property": ["r²SCAN single point (20 atoms, 48 k-points): 20 s on 4 vCPUs (Intel Xeon).", "r²SCAN single point (20 atoms, 196 k-points): 15 s on 16 vCPUs (Intel Xeon).", "r²SCAN single point with band energies, 2 runs (20 atoms, 48 k-points): 5 s (bands at 56 k-points) and 20 s (bands at 123 k-points) on 16 vCPUs.", "r²SCAN+SOC single point with band energies (20 atoms, 48 k-points, with a search for the band edges over many further k-points): 10 s on 16 vCPUs (AMD EPYC).", "Together these used 15 vCPU-minutes."]}}